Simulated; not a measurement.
{"what": "The passage of one Br atom through monolayer 1H-MoS₂ with no defect.", "series": ["Non-metal atoms through monolayer 1H-MoS₂ with no defect (the atom changes)", "Br atoms through openings in monolayer 1H-MoS₂ (the opening changes)", "Br atoms through sheets with no defect (the sheet changes)"], "method": "Plane-wave PAW DFT in VASP 6.6.1, with Gaussian smearing of 0.01 eV, and a correction of the energy for the cell's dipole. Structures, and every value that names no other method, are from r²SCAN+rVV10 on Γ alone, at its own lattice constant. Structures, paths and vibrations are on quicker settings (450 eV, coarser grids and softer datasets), and the values under energies are single points at 500 eV. At each minimum and top the next lower total moment was tried too. So was the next higher, if the free guest and the empty sheet have that much, if moments were opposed, or if the gap for turning a spin was under 1.2 eV. Where a low-lying state had two or more unpaired electrons on separate atoms, one start with those opposed was tried as well. The values of HSE06+D3(BJ), rev-vdW-DF2, RPBE+D3(0) are single points at those structures, from r²SCAN+rVV10's lowest spin state and any of another total within 0.4 eV, and not their own minima or saddles. D3 is added by the library dftd3, with no three-body term. Each value under energies includes the change that r²SCAN+rVV10 gave on a shifted 2×2 k-mesh. The periodic cell is neutral, with one guest, and the sheet free-standing, with no substrate or field. Spin is collinear, with no spin–orbit coupling. Energies are static, with no zero-point or thermal terms, except where they say so.", "search": "The learned potential PET-MAD-S 1.6 proposed the structures: it dropped the atom on up to ten spots of each face (or of one, where they're alike) and put it at 16 random places in the sheet, all within 2.4 Å of the cell's middle, and relaxed 11 ways through, of which 2 had their minima relaxed in DFT. The minima and tops given here were then relaxed in r²SCAN+rVV10, with every atom free and the cell fixed, by our own optimiser. A hop's images were roughly relaxed across it, each with a spring to its proposed place, and its saddle was then converged with no spring. A saddle's order was tested only in the guest's own vibrations. The atom was also dropped on any of the usual sites that those lacked in r²SCAN+rVV10 itself, and straight over the potential's best landing if that lay within the sheet and no other drop had reached it. The path is the lowest over all those hops, which may be joined through copies by symmetry. Hops that looked far lower than the highest weren't climbed. No path was tried on which the atom stays behind in place of one of the sheet's, or carries one away, so a lower route may exist.", "lab_check": "This kind missed its only measured barrier: r²SCAN+rVV10 gives 4.2 eV for H through flat graphene, four times the 1.0 eV that one lab infers for it (Sun et al., arXiv:1912.09220), perhaps of another process. H's binding to graphene is within 3% of a value inferred from its lifetime on graphite, and Si's bond in graphene's vacancy within 4% of its imaged length. Six of seven observed sites or moments are right. The exception is H on h-BN, which is seen on B in a thin film, and here rests unbonded. Nothing is checked for the chalcogenides, or for a barrier at a defect.", "known_errors": "The search can miss a lower path or minimum. Two random cases that were searched again, harder and from another seed, gave the same within 1 meV, which is too few to say how often. The cell's size is still untested for atoms. The other functionals are at the main one's lattice constant, so part of their spread is strain. In graphene and h-BN, RPBE gains about 0.8 eV for each Å by which the sheet's bonds lengthen in all, which can be most of a low barrier, and rev-vdW-DF2 a third of that. ", "definitions": "A minimum counts if the guest has pulled none of the sheet's atoms from its place, or else only where no other was found. A landing is the lowest such one that an atom dropped from that side relaxed into, which can lie within the sheet, or any lower one on the paths at over 2.1 Å from the middle on that side, if the way from there has the same top. A barrier is the path's top over that landing, so it leaves out the energy to get away again afterwards. The binding energy is the free atom's and the empty sheet's, less that of the deepest minimum that counts, which needn't lie on the path. A height is over the sheet's middle plane, as that lies about the atom.", "empty_sheet": {"cell": "Mo27S54", "lattice_constant_A": 3.176, "faces_are_alike": true, "widest_straight_channel_radius_to_the_nuclei_A": 1.83, "cell_moment_muB": 0, "gap_between_the_cells_levels_at_Γ_eV": {"r²SCAN+rVV10": 1.78, "HSE06+D3(BJ)": 2.17}}, "free_atom_moment_muB": {"r²SCAN+rVV10": 1.0, "HSE06+D3(BJ)": 1.0, "rev-vdW-DF2": 1.0, "RPBE+D3(0)": 1.0}, "outcome": "In r²SCAN+rVV10 the top lies 8.1 eV over the free atom, so a landed atom leaves the sheet more easily than it passes, unless leaving has as high a barrier, which wasn't calculated.", "energies": {"barrier_from_above_eV": {"r²SCAN+rVV10": 8.8, "HSE06+D3(BJ)": 8.21, "rev-vdW-DF2": 8.28, "RPBE+D3(0)": 8.88}, "binding_energy_eV": {"r²SCAN+rVV10": 0.71, "HSE06+D3(BJ)": 0.74, "rev-vdW-DF2": 0.83, "RPBE+D3(0)": 0.72}, "top_over_the_free_atom_eV": {"r²SCAN+rVV10": 8.09, "HSE06+D3(BJ)": 7.47, "rev-vdW-DF2": 7.45, "RPBE+D3(0)": 8.16}, "deepest_minimum_over_half_a_molecule_of_Br₂_eV": {"r²SCAN+rVV10": 0.44, "HSE06+D3(BJ)": 0.41, "rev-vdW-DF2": 0.41, "RPBE+D3(0)": 0.4}, "top_over_half_a_molecule_of_Br₂_eV": {"r²SCAN+rVV10": 9.25, "HSE06+D3(BJ)": 8.62, "rev-vdW-DF2": 8.69, "RPBE+D3(0)": 9.28}}, "agreement": {"barrier_from_above": "The 4 functionals span 0.67 eV (8% of r²SCAN+rVV10's value), and agree on the sign.", "binding_energy": "The 4 functionals span 0.12 eV (17% of r²SCAN+rVV10's value), and agree on the sign.", "top_over_the_free_atom": "The 4 functionals span 0.71 eV (9% of r²SCAN+rVV10's value), and agree on the sign."}, "the_guest's_vibrations_per_cm": {"about": "Harmonic, and negative where imaginary. The sheet is held still, so the top's lowest, which is taken as the one along the path, can be real. Those under about 100, or 200 for H, are within the noise.", "at_the_landing_from_above": [2, 23, 102], "at_the_top": [113, 182, 298]}, "what_zero_point_energy_would_add_to_the_barrier_eV": 0.02, "rates": {"about": "Passages a second of an atom at the upper landing, by harmonic transition-state theory with no tunnelling: the prefactor times exp(−barrier/kT). The prefactor has only the guest's own vibrations and zero-point energy, with the sheet held still and soft or imaginary modes taken as at least 50 cm⁻¹, so it's rough, by a factor of ten or more. It leaves out getting away on the far side, and the atom's leaving, pairing or etching the sheet by easier ways.", "at_25_C": {"log10_of_the_prefactor_per_s": 11.1, "log10_of_the_rate_per_s": {"r²SCAN+rVV10": -137.6, "HSE06+D3(BJ)": -127.7, "rev-vdW-DF2": -128.9, "RPBE+D3(0)": -139.0}, "spread_in_decades": 11.3}, "at_400_C": {"log10_of_the_prefactor_per_s": 11.1, "log10_of_the_rate_per_s": {"r²SCAN+rVV10": -54.7, "HSE06+D3(BJ)": -50.3, "rev-vdW-DF2": -50.9, "RPBE+D3(0)": -55.3}, "spread_in_decades": 5.0}}, "landing_from_above": {"height_A": 4.1, "nearest_neighbours_A": {"S": [2.59]}, "moment_in_the_guest's_paw_sphere_muB": 0.41, "guest_bader_charge_e": -0.24, "largest_move_of_a_sheet_atom_A": 0.05, "cell_moment_muB": {"r²SCAN+rVV10": 1.0, "HSE06+D3(BJ)": 1.0, "rev-vdW-DF2": 1.0, "RPBE+D3(0)": 1.0}, "gap_between_the_cells_levels_at_Γ_eV": {"r²SCAN+rVV10": 0.83, "HSE06+D3(BJ)": 1.42}}, "top_of_the_path": {"height_A": -0.02, "nearest_neighbours_A": {"Mo": [2.4, 2.56, 2.56]}, "moment_in_the_guest's_paw_sphere_muB": 0.18, "guest_bader_charge_e": -0.27, "largest_move_of_a_sheet_atom_A": 1.48, "sheet_bonds_opened": ["Mo–S from 2.41 to 4.53 Å", "Mo–S from 2.41 to 4.55 Å"], "sheet_bonds_made": ["Mo–S from 3.98 to 2.54 Å", "Mo–S from 3.98 to 2.54 Å"], "cell_moment_muB": {"r²SCAN+rVV10": 1.0, "HSE06+D3(BJ)": 1.0, "rev-vdW-DF2": 1.0, "RPBE+D3(0)": 1.0}, "largest_opposed_moments_in_the_atoms'_spheres_muB": {"HSE06+D3(BJ)": [0.61, -0.62]}, "gap_between_the_cells_levels_at_Γ_eV": {"HSE06+D3(BJ)": 0.8}, "energy_of_deforming_the_sheet_alone_eV": 8.49}, "path": {"about": "From above to below, in r²SCAN+rVV10 on the quicker settings and the coarser mesh. Energies count from the landing from above, and the images' include the smearing's entropy. Images are only roughly relaxed, on springs, and can lie a few per cent over a saddle. Of two humps in a hop that mirror each other only one was climbed.", "steps": [{"minimum_eV": 0.0, "height_A": 4.1, "nearest_neighbours_A": {"S": [2.59]}}, {"hop": "not climbed, as it looked far lower than the highest"}, {"minimum_eV": 1.86, "height_A": 1.94, "nearest_neighbours_A": {"Mo": [2.64, 2.64, 2.83]}}, {"hop": "climbed", "top_eV": 8.63, "images_height_A": [1.94, 1.73, 1.56, 1.47, 1.24, 0.87, 0.72, -0.02, 0.01, -0.85, -1.24, -1.45, -1.57, -1.76, -1.94], "images_eV": [1.86, 2.53, 4.77, 6.92, 7.55, 8.18, 8.58, 8.63, 8.62, 8.2, 7.56, 7.02, 4.92, 2.6, 1.86], "images_cell_moment_muB": [1.0, 1.0, 1.0, 1.0, 1.0, 1.0, 1.0, 1.0, 1.0, 1.0, 1.0, 1.0, 1.0, 1.0, 1.0]}, {"minimum_eV": 1.86, "height_A": -1.94, "nearest_neighbours_A": {"Mo": [2.64, 2.64, 2.83]}}, {"hop": "not climbed, as it looked far lower than the highest"}, {"minimum_eV": 0.0, "height_A": -4.1, "nearest_neighbours_A": {"S": [2.59]}}], "higher_paths_tops_eV": [9.35]}, "structures": {"about": "Cartesian positions in Å, from r²SCAN+rVV10, of the guest and then of 24 of the sheet's atoms about its way.", "cell": [[14.29, 8.25, 0.0], [-14.29, 8.25, 0.0], [0.0, 0.0, 17.0]], "empty": ["Mo 3.17 1.83 0.00", "S -3.18 3.67 1.56", "S -3.18 3.67 -1.56", "Mo 0.00 1.83 0.00", "S 1.59 0.92 1.56", "S 1.59 0.92 -1.56", "Mo -1.59 4.58 0.00", "S 0.00 3.67 1.56", "S 0.00 3.67 -1.56", "Mo 1.59 4.58 0.00", "Mo 0.00 -3.67 0.00", "Mo -1.59 -0.92 0.00", "S 0.00 -1.83 1.56", "S 0.00 -1.83 -1.56", "Mo 1.59 -0.92 0.00", "S 3.18 -1.83 1.56", "S 3.18 -1.83 -1.56", "S -3.18 -1.83 1.56", "S -3.18 -1.83 -1.56", "S -4.76 0.92 1.56", "S -4.76 0.92 -1.56", "Mo -3.18 1.83 0.00", "S -1.59 0.92 1.56", "S -1.59 0.92 -1.56"], "landing_from_above": ["Br -1.43 0.83 4.10", "Mo 3.18 1.83 0.00", "S -3.18 3.67 1.56", "S -3.18 3.67 -1.56", "Mo 0.01 1.84 0.00", "S 1.59 0.92 1.56", "S 1.59 0.92 -1.56", "Mo -1.59 4.58 0.00", "S 0.00 3.67 1.56", "S 0.00 3.67 -1.56", "Mo 1.59 4.59 0.00", "Mo 0.00 -3.67 0.00", "Mo -1.59 -0.93 0.00", "S 0.00 -1.84 1.56", "S 0.00 -1.84 -1.56", "Mo 1.59 -0.92 0.00", "S 3.17 -1.83 1.56", "S 3.18 -1.83 -1.56", "S -3.18 -1.84 1.56", "S -3.18 -1.84 -1.56", "S -4.77 0.92 1.56", "S -4.77 0.92 -1.56", "Mo -3.19 1.84 0.00", "S -1.59 0.92 1.51", "S -1.59 0.92 -1.56"], "top_of_the_path": ["Br -0.79 1.37 -0.02", "Mo 3.55 1.60 0.00", "S -3.11 3.59 1.51", "S -3.11 3.59 -1.52", "Mo 1.28 2.57 0.00", "S 1.87 0.82 1.58", "S 1.88 0.82 -1.59", "Mo -1.58 4.71 0.00", "S 0.06 3.96 1.58", "S 0.06 3.97 -1.59", "Mo 1.57 5.02 0.00", "Mo -0.03 -3.60 0.00", "Mo -1.82 -0.97 0.00", "S -0.04 -1.74 1.51", "S -0.04 -1.74 -1.52", "Mo 1.71 -0.97 0.00", "S 3.27 -1.87 1.57", "S 3.27 -1.87 -1.57", "S -3.35 -1.95 1.56", "S -3.36 -1.95 -1.56", "S -4.95 0.82 1.56", "S -4.95 0.82 -1.56", "Mo -3.34 1.66 0.00", "S -2.26 0.53 1.94", "S -2.28 0.52 -1.95"]}, "run_times": ["r²SCAN+rVV10 relaxations of the perfect sheet's unit in VASP, at eight lattice constants (3 atoms): 1,317 s on 8 vCPUs (AMD EPYC).", "r²SCAN+rVV10 relaxation in VASP, with any trials of other spin states, 12 runs (81 to 82 atoms): 344 to 6,053 s each on 32 vCPUs (AMD EPYC, Intel Xeon).", "a search for resting places and paths, by the learned potential PET-MAD-S 1.6 (82 atoms): 911 s on 8 vCPUs (Intel Xeon).", "r²SCAN+rVV10 relaxation of one image across its path, in VASP, 35 runs (82 atoms): 1,278 to 10,932 s each on 16 vCPUs (AMD EPYC, Intel Xeon).", "r²SCAN+rVV10 search for a saddle in VASP, with the guest's vibrations and any trials of other spin states there, 3 runs (82 atoms): 3,800 to 11,753 s each on 32 vCPUs (AMD EPYC).", "single points in VASP, with any trials of other spin states, by r²SCAN+rVV10, rev-vdW-DF2, RPBE+D3(0), 3 runs (81 to 82 atoms): 3,382 to 14,897 s each on 16 vCPUs (AMD EPYC, Intel Xeon).", "single points in VASP, with any trials of other spin states, by r²SCAN+rVV10, HSE06+D3(BJ), 3 runs (81 to 82 atoms): 1,816 to 22,614 s each on 32 vCPUs (AMD EPYC, Intel Xeon).", "single points in VASP, with any trials of other spin states, by r²SCAN+rVV10 (81 atoms): 6,527 s on 16 vCPUs (AMD EPYC).", "the guest's vibrations by finite differences, in r²SCAN+rVV10, in VASP (82 atoms): 3,282 s on 16 vCPUs (AMD EPYC).", "single points in VASP, with any trials of other spin states, by r²SCAN+rVV10, rev-vdW-DF2, RPBE+D3(0), 2 runs (1 to 2 atoms): 241 to 790 s each on 8 vCPUs (AMD EPYC, Intel Xeon).", "single points in VASP, with any trials of other spin states, by r²SCAN+rVV10, HSE06+D3(BJ), 2 runs (1 to 2 atoms): 158 to 565 s each on 8 vCPUs (AMD EPYC, Intel Xeon).", "single points in VASP, with any trials of other spin states, by r²SCAN+rVV10 (1 atoms): 458 s on 8 vCPUs (AMD EPYC).", "r²SCAN+rVV10 relaxation in VASP, with any trials of other spin states (2 atoms): 178 s on 8 vCPUs (AMD EPYC)."]}